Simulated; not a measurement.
{"fragment": "CH2N(CH2)CHC", "formula": "C4H5N", "face": "δ-Ni₂Si(100)", "about": "Part of a network of reactions for the thermal atomic layer deposition of Ni2Si on itself. The slab was cut from the crystal at rev-vdW-DF2's lattice (a = 5.016, b = 3.715, c = 7.040 Å), and is 6.9 Å thick, with its lowest 44% of atoms held and Ni outermost. In rev-vdW-DF2 it had the lowest surface energy, by only 1 to 3%, of 57 endings of 9 low-index faces that aren't polar, each in its smallest cell, at chemical potentials midway between those of the film's equilibria with its two neighbouring solids. In rev-vdW-DF2's tests of this slab with Cl, CO and an adatom, a finer k-mesh than the energies' moved an energy of adsorption by up to 0.007 eV (0.5%), a wider cell (where the site was the same) by 0.009 eV (0.7%), and more held layers by 0.07 eV (5.0%), where the percentages are of those energies' mean size. The film is taken to be this form of the crystal, though it may grow in another, or be amorphous.", "method": "Plane-wave PAW DFT. rev-vdW-DF2 made the structures and vibrations, from starts that learned potentials proposed, and r²SCAN+rVV10, optB88-vdW and RPBE are single points on those structures. optB88-vdW is close kin to rev-vdW-DF2, so their agreement shows little, and RPBE has no dispersion, so it binds large fragments too weakly. A star marks what is adsorbed. Each fragment is alone in its cell on a clean face, where a film that grows is crowded and rough. Energies are electronic, with no zero-point energy unless they say so. The slab is Ni48Si24, with its lowest 32 atoms held, in a cell of 1.05 nm² by 22.5 Å, with a dipole correction. Its k-mesh is 2×2 shifted for structures and 3×3 for energies, which are extrapolated from a Gaussian smearing of 0.2 eV. Each energy had a search for lower electronic states. rev-vdW-DF2's also tested for a magnet, and the other methods have spin only where it found one. Free molecules and solids were relaxed in rev-vdW-DF2 too, in cells and meshes of their own, and each method has one cutoff for them and the slab. Atoms count as bonded within 1.22 times the sum of their covalent radii plus 0.1 Å, and hollows of different stacking aren't told apart. Wavenumbers are with the slab held still, so by the reduced mass the stretch of a bond to one of its atoms is too low, by up to about half where that atom is much the lighter.", "search": "The learned potential PET-MAD relaxed 112 starts, which were made by docking it at random sites. It then tried 96 changes to the lowest. Another learned potential relaxed 144 more starts. DFT relaxed 5 of the proposed structures.", "known_errors": ["Against 9 binding energies of H, O and small molecules on Ru, Rh and Ir, derived from measurements, the mean absolute error was 0.33 eV (29% of the mean size) in rev-vdW-DF2, 0.49 (43%) in r²SCAN+rVV10, 0.33 (29%) in optB88-vdW and 0.29 (25%) in RPBE. In rev-vdW-DF2, all of them were too strong. RPBE's error is mostly that of NH₃ and two alkanes, which it binds too weakly or not at all. In rev-vdW-DF2, 7 differences between them of over 0.2 eV (0.61 on average) were 25% off, and 100% had the right sign. So rev-vdW-DF2 missed our pass mark (0.2 eV and 25%, with differences under 50% off and 85% right in sign). Trends between faces are barely tested. No measured case had a halogen, a precursor or a large ligand, or was on Mo or a compound.", "A random 75 early fragments were searched again, about three times as hard and from another seed. In rev-vdW-DF2 that found a state over 0.1 eV lower (3% of a mean formation energy) in 6 of them, by at most 0.8 eV. The larger ones among them had had about 50 to 65 starts on PET-MAD, where later ones have 112."], "first_starts_that_became_something_else_on_PET-MAD": {"cyclo[CH2CH2N(CHC)]*": 5, "CH2N(CH)CH2C*": 1, "cyclo[CH(C)CH2N(CH2)]*": 1, "CH2N(CH2)CC* + H*": 1, "others": 1}, "formation_energy_eV": {"reaction": "4 CH4(g) + NH3(g) → CH2N(CH2)CHC* + 7 H2(g)", "rev-vdW-DF2": 5.51, "r²SCAN+rVV10": 6.08, "optB88-vdW": 5.48, "RPBE": 7.27, "range": "1.79 eV, 29% of their mean size (0.60 eV without RPBE)", "signs": "agree"}, "in_rev-vdW-DF2": {"bonded": "C to 1 Ni and 1 Si; C to 1 Ni (×2)", "bonds_to_the_slab_Å": {"C1–Si(s)": [1.79], "C1–Ni(s)": [1.92], "C5–Ni(s)": [2.02], "C8–Ni(s)": [2.04]}, "own_bonds_Å": {"C1–C2": 1.36, "C2–N4": 1.39, "N4–C5": 1.42, "N4–C8": 1.41}, "bader_charge_e": -1.04, "bader_charges_e": {"C1": -0.95, "C2": 0.38, "N4": -1.09, "C5": 0.2, "C8": 0.22}, "work_function_eV": {"clean": 4.95, "with_it": 4.45}, "d_band_centre_of_the_bonded_atoms_when_clean_eV": -1.33, "largest_move_of_a_slab_atom_Å": 0.26, "wavenumbers_cm-1": "128 137 187 282 363 367 374 449 500 534 634 669 735 810 887 904 986 1071 1099 1187 1290 1320 1408 1428 1485 2964 2976 3055 3058 3062", "poses_and_their_eV_above_it_on_the_structures_mesh": [["C to 1 Ni and 1 Si; C to 1 Ni (×2)", 0.0], ["C to 2 Ni and 1 Si; C to 1 Ni (×2)", 0.08], ["C to 1 Ni and 1 Si; C to 1 Ni (×2)", 0.2], ["C to 2 Ni and 1 Si; C to 1 Ni (×2); N to 1 Ni; C to 1 Si", 0.3], ["C to 2 Ni and 1 Si; N to 1 Ni; C to 1 Ni (×2)", 0.31]], "structure_Å": "C1 0.00 0.00 0.88; C2 -0.65 0.61 1.90; H3 -1.61 0.32 2.35; N4 -0.15 1.87 2.20; C5 1.23 1.99 1.88; H6 1.84 1.31 2.50; H7 1.57 3.02 1.95; C8 -1.00 2.99 2.10; H9 -2.01 2.77 2.47; H10 -0.56 3.89 2.55; Si(s) -0.19 -0.96 -0.63; Ni(s) 1.49 0.97 0.15; Ni(s) -1.29 3.37 0.11"}, "run_times": ["a search for a fragment's poses with the learned potential PET-MAD (82 atoms): 1,260 s on 16 vCPUs (Intel Xeon).", "relaxations with a learned potential, and not DFT (82 atoms): 13 s on one shared H100.", "rev-vdW-DF2 relaxation of a slab, 6 runs (72 to 82 atoms): 23 to 184 s each on 16 vCPUs (AMD EPYC, Intel Xeon).", "rev-vdW-DF2 single point on a slab, with a search for lower electronic states, 4 runs (72 to 82 atoms): 21 to 313 s each on 16 vCPUs (AMD EPYC).", "r²SCAN+rVV10 single point on a slab, with a search for lower electronic states, 2 runs (72 to 82 atoms): 89 to 123 s each on 16 vCPUs (AMD EPYC).", "optB88-vdW single point on a slab, with a search for lower electronic states, 2 runs (72 to 82 atoms): 32 to 43 s each on 16 vCPUs (AMD EPYC).", "RPBE single point on a slab, with a search for lower electronic states, 2 runs (72 to 82 atoms): 26 to 48 s each on 16 vCPUs (AMD EPYC, Intel Xeon).", "rev-vdW-DF2 force constants of an adsorbate by finite differences in the DFT code, 2 runs (82 atoms): 328 to 1,568 s each on 16 vCPUs (AMD EPYC, Intel Xeon)."]}